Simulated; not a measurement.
{"material": "amorphous Si₈₁P₁₉ oxide", "family": "silicate glasses and oxynitrides", "design": {"base": "Si", "second": "P", "second_percent": 19, "third": null, "third_percent": 0, "fourth": null, "fourth_percent": 0, "nitrogen": 0}, "nominal_atomic_percent": {"O": 67.69, "P": 6.14, "Si": 26.17}, "method": "One cell of this glass, which learned potentials quenched from the melt and DFT then relaxed. One cell's values scatter about the glass's. Springs kept the hot anions from pairing. So fast a quench leaves more disorder than a real glass has, and the composition may really crystallise or unmix. VASP then calculated the cells in r²SCAN+rVV10 at one k-point, without spin. A cell counts as relaxed if no force is over 0.15 eV/Å. A learned potential proposes how the ions follow a strain or a field, and directions in which it slides are pinned. That can leave one cell's modulus a fifth too high. The moduli are Voigt's averages, an upper bound. Neighbours are counted within 1.32 times the cation's usual distance to its three nearest anions, and their means are over the cations. The mean bond length averages each kind of bond's median. The formation energy is from the elements' crystals and molecules, whose runs had their own cutoff and k-meshes, with no correction. The electrons' responses are plain r²SCAN's. The spectrum is of independent electrons on a finer mesh, with the empty bands raised by HSE06's shift. Tauc's line is fitted where α is 30,000 to 200,000 per cm, and no gap is given where it ends well below the cells' lowest transitions. The index is at 633 nm, from ε∞ in a finite field, with that spectrum's dispersion.", "check_against_measurements": {"summary": "Against measurements on dense films and bulk glasses of oxides and oxynitrides, this method's mean error, and its root-mean-square error in a change, were: density 1% low and 5% (45 cases); Young's modulus 18% low and 21% (29 cases); index 1% high and 3% (34 cases); dielectric constant κ 3% low and 37% (76 cases); Tauc gap 13% low and 23% (31 cases, and 1 with no value). Over amorphous materials of all sorts, they were 1% high and 2% for 50 bond lengths, and 1% high and 13% for 53 coordination numbers. No formation energy or thermal conductivity was compared.", "properties": {"density": {"bar": "met", "least_change_taken_as_resolved": "12%"}, "Young's modulus": {"bar": "missed, with an error in a change of 21% (23% among films), against a bar of 11% and 64% for predicting no change", "least_change_taken_as_resolved": "26%"}, "refractive index": {"bar": "missed, with an error in a change of 4.1% among films, against a bar of 3.5% and 19% for predicting no change", "least_change_taken_as_resolved": "7%"}, "dielectric constant κ": {"bar": "missed, with an error in a change of 37% (45% among films), against a bar of 15% and 90% for predicting no change", "least_change_taken_as_resolved": "57%"}, "Tauc gap": {"bar": "missed, with an error in a change of 23%, against a bar of 9% and 39% for predicting no change", "least_change_taken_as_resolved": "26%"}, "mean bond length": {"bar": "missed, with an error in a change of 2.7% among films, against a bar of 2% and 22% for predicting no change", "least_change_taken_as_resolved": "4%"}, "mean coordination number": {"bar": "missed, with an error in a change of 13% (15% among films), against a bar of 10% and 69% for predicting no change", "least_change_taken_as_resolved": "17%"}}}, "atoms_in_the_cell": {"O": 67, "P": 6, "Si": 26}, "density_g_per_cm3": 2.194, "youngs_modulus_gpa": 58.233, "mean_coordination": 4.0, "mean_bond_length_angstrom": 1.608, "formation_energy_ev_per_atom": -2.807, "bulk_modulus_gpa": 33.156, "shear_modulus_gpa": 24.117, "failures": [], "structure_from_the_learned_potential": {"cubic_cell_side_angstrom": 11.465, "positions_angstrom": {"O": [[5.201, 5.768, 8.519], [4.658, 3.309, 7.686], [8.32, 4.946, 2.988], [6.283, 3.523, 3.209], [0.225, 11.291, 1.542], [9.707, 9.542, 1.483], [4.314, 11.201, 6.534], [2.757, 0.515, 4.421], [10.077, 10.486, 6.577], [0.398, 11.126, 4.791], [10.334, 5.708, 1.51], [7.351, 9.556, 2.677], [5.924, 9.763, 7.855], [7.374, 1.187, 3.789], [2.724, 3.763, 3.207], [3.061, 7.779, 1.768], [7.876, 6.475, 0.853], [5.26, 1.25, 2.269], [11.127, 1.536, 9.951], [0.186, 4.317, 3.307], [2.887, 2.63, 9.724], [9.021, 7.52, 2.988], [8.066, 3.397, 4.938], [4.181, 5.599, 1.942], [6.016, 2.029, 5.9], [10.721, 10.482, 10.716], [7.811, 5.281, 8.661], [2.192, 9.906, 5.94], [6.943, 7.551, 7.618], [11.442, 8.579, 5.38], [0.632, 4.019, 10.09], [3.889, 10.613, 9.071], [4.255, 1.012, 11.394], [1.806, 9.033, 3.565], [1.072, 2.89, 5.254], [9.926, 3.177, 0.12], [4.196, 7.031, 3.971], [0.767, 6.881, 2.79], [9.079, 7.754, 10.452], [7.656, 2.256, 1.434], [8.343, 0.932, 6.218], [9.328, 0.203, 8.646], [3.646, 3.458, 0.65], [6.587, 5.516, 4.771], [1.141, 3.071, 7.784], [6.637, 6.954, 10.241], [5.506, 7.74, 2.001], [10.672, 1.655, 6.788], [2.339, 7.338, 5.645], [2.88, 11.439, 1.876], [9.689, 3.528, 8.998], [5.164, 10.279, 1.293], [7.258, 2.843, 7.979], [5.645, 0.826, 8.328], [6.967, 9.062, 5.583], [7.101, 8.795, 0.234], [1.729, 1.701, 0.392], [1.618, 0.723, 6.699], [2.753, 4.935, 8.549], [9.593, 9.925, 4.046], [4.807, 7.995, 6.41], [3.987, 5.452, 6.228], [7.573, 3.265, 10.507], [0.752, 8.855, 0.987], [8.822, 0.872, 11.074], [1.599, 5.054, 1.226], [0.978, 1.838, 2.843]], "P": [[4.23, 7.044, 2.453], [7.265, 4.439, 4.058], [7.805, 7.514, 11.11], [6.218, 8.681, 6.768], [1.896, 11.351, 5.405], [4.737, 10.983, 7.929]], "Si": [[6.659, 6.391, 8.703], [7.474, 1.849, 5.257], [10.755, 3.109, 10.163], [4.392, 0.238, 1.352], [5.835, 2.205, 7.501], [0.737, 2.094, 6.614], [8.473, 2.39, 0.077], [4.159, 4.836, 7.73], [1.569, 8.643, 5.136], [3.904, 6.928, 5.618], [9.609, 0.473, 7.087], [1.515, 8.191, 2.236], [1.48, 0.805, 1.722], [11.065, 10.026, 0.77], [6.616, 2.007, 2.625], [10.702, 10.02, 5.194], [8.914, 9.139, 2.837], [3.142, 2.168, 11.224], [6.267, 9.169, 1.567], [1.267, 3.153, 3.696], [8.078, 3.736, 9.025], [8.902, 6.182, 2.098], [0.316, 5.451, 2.174], [10.017, 0.349, 10.094], [3.009, 4.417, 1.75], [1.861, 3.687, 9.06]]}}, "structure_relaxed_by_dft": {"cubic_cell_side_angstrom": 11.458, "positions_angstrom": {"O": [[5.215, 5.752, 8.515], [4.642, 3.302, 7.684], [8.305, 4.938, 2.982], [6.264, 3.527, 3.204], [0.202, 11.288, 1.531], [9.701, 9.519, 1.485], [4.309, 11.219, 6.519], [2.757, 0.519, 4.415], [10.066, 10.483, 6.577], [0.412, 11.121, 4.807], [10.328, 5.708, 1.505], [7.347, 9.552, 2.679], [5.907, 9.762, 7.824], [7.355, 1.188, 3.78], [2.723, 3.753, 3.202], [3.068, 7.775, 1.768], [7.869, 6.477, 0.858], [5.239, 1.253, 2.256], [11.125, 1.528, 9.957], [0.185, 4.316, 3.306], [2.886, 2.628, 9.721], [9.013, 7.511, 3.0], [8.043, 3.401, 4.929], [4.182, 5.594, 1.926], [6.003, 2.031, 5.895], [10.694, 10.462, 10.703], [7.826, 5.285, 8.641], [2.203, 9.902, 5.939], [6.932, 7.562, 7.621], [11.441, 8.574, 5.389], [0.633, 4.016, 10.09], [3.873, 10.609, 9.044], [4.238, 0.982, 11.379], [1.803, 9.027, 3.564], [1.073, 2.891, 5.255], [9.92, 3.181, 0.127], [4.182, 7.004, 3.957], [0.779, 6.872, 2.783], [9.081, 7.764, 10.465], [7.635, 2.262, 1.43], [8.342, 0.949, 6.21], [9.312, 0.215, 8.642], [3.664, 3.446, 0.647], [6.575, 5.52, 4.754], [1.154, 3.066, 7.786], [6.652, 6.944, 10.235], [5.509, 7.727, 2.014], [10.677, 1.649, 6.793], [2.348, 7.334, 5.645], [2.858, 11.424, 1.88], [9.684, 3.508, 8.992], [5.149, 10.261, 1.302], [7.243, 2.846, 7.975], [5.638, 0.821, 8.322], [7.01, 9.066, 5.588], [7.087, 8.78, 0.237], [1.723, 1.716, 0.405], [1.637, 0.726, 6.699], [2.758, 4.941, 8.556], [9.604, 9.925, 4.041], [4.831, 7.996, 6.362], [3.995, 5.448, 6.225], [7.568, 3.28, 10.501], [0.755, 8.856, 0.984], [8.815, 0.88, 11.071], [1.6, 5.039, 1.218], [0.958, 1.83, 2.851]], "P": [[4.23, 7.031, 2.444], [7.248, 4.44, 4.046], [7.806, 7.511, 11.111], [6.228, 8.684, 6.752], [1.915, 11.346, 5.41], [4.724, 10.981, 7.912]], "Si": [[6.668, 6.389, 8.696], [7.459, 1.85, 5.248], [10.753, 3.103, 10.165], [4.371, 0.224, 1.354], [5.82, 2.2, 7.496], [0.747, 2.094, 6.614], [8.464, 2.399, 0.082], [4.158, 4.834, 7.728], [1.574, 8.636, 5.137], [3.912, 6.92, 5.603], [9.6, 0.478, 7.084], [1.52, 8.189, 2.229], [1.46, 0.803, 1.725], [11.052, 10.011, 0.762], [6.594, 2.01, 2.617], [10.703, 10.015, 5.198], [8.91, 9.131, 2.844], [3.142, 2.157, 11.219], [6.261, 9.16, 1.575], [1.263, 3.149, 3.696], [8.076, 3.736, 9.013], [8.897, 6.176, 2.102], [0.318, 5.443, 2.166], [10.006, 0.344, 10.09], [3.014, 4.404, 1.743], [1.863, 3.691, 9.062]]}}, "run_times": ["melt and quench on the learned potential PET-MAD-S 1.6, 6 runs (99 atoms): 4,396 to 11,660 s each on 4 vCPUs (AMD EPYC, Intel Xeon).", "r²SCAN+rVV10 relaxation in VASP, 6 runs (99 atoms): 253 to 893 s each on 16 vCPUs (AMD EPYC, Intel Xeon).", "r²SCAN response to a field in VASP, 4 runs (99 atoms): 623 to 1,872 s each on 16 vCPUs (AMD EPYC, Intel Xeon).", "r²SCAN response to a field in VASP (again, by damped steps, as the Born charges had missed their sum rule), 4 runs (99 atoms): 1,149 to 2,749 s each on 16 vCPUs (AMD EPYC, Intel Xeon).", "r²SCAN+rVV10 force constants in VASP, 4 runs (99 atoms): 405 to 926 s each on 16 vCPUs (AMD EPYC, Intel Xeon).", "r²SCAN+rVV10 elastic constants in VASP, 6 runs (99 atoms): 726 to 920 s each on 16 vCPUs (AMD EPYC, Intel Xeon).", "HSE06 levels in VASP, 4 runs (99 atoms): 120 to 220 s each on 16 vCPUs (AMD EPYC, Intel Xeon).", "r²SCAN optical spectrum in VASP, 4 runs (99 atoms): 397 to 536 s each on 16 vCPUs (AMD EPYC, Intel Xeon)."]}